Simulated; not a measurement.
{"formula": "K2NpSnSe4", "space_group": "P2/m", "property": "relaxed structure and formation energy", "method": {"name": "r²SCAN+rVV10", "program": "dft", "known_error": "On compounds of Pa to Cm in our tests, with or without rVV10, it missed over 50 measured formation enthalpies by 0.07 to 0.08 eV per atom and 147 volumes by 2.2% on average."}, "notes": ["A learned potential took the relaxation's first steps, and DFT finished it. No distortion of lower symmetry was looked for, except any that an order of spins or orbitals brings, so the crystal may be unstable against one.", "The values with spin–orbit coupling rest on a further run, with no atom moved and the spins started along c. All the others leave it out. With Pa to Cm we haven't tested the coupling's effect on the formation energy against measurement, and it can differ much between functionals and between programs.", "The hull is built from a list of measured and predicted phases of these elements, in the same method. Most of those were relaxed by a learned potential and then loosely by DFT, which in a few left the potential's cell as it was.", "In our tests the cohesive energies of Th to Cm missed by up to 1 eV per atom.", "A label such as K1 counts that element's sites, in the structure's order.", "The formation energy is relative to bcc K, α-Np, grey Sn and trigonal Se.", "Our list of phases has no other structure of this formula, so none was compared.", "A partly filled 5f shell has several states in r²SCAN, and a calculation can end in one that is up to 0.1 eV per atom above the lowest, with another gap and another ranking of the magnetic orders.", "The moments on neptunium are the spins alone, without the orbital moment, which opposes the spin and is usually as large or larger. The real moments on neptunium, and their order, may be quite different, or they may vanish.", "Neptunium has no stable isotope, so this crystal is radioactive.", "r²SCAN+rVV10 can choose the wrong magnetic order, or give one to a crystal that really has none."], "values": {"formation_energy_eV_per_atom": -1.345, "energy_above_hull_meV_per_atom": 13, "cohesive_energy_eV_per_atom": 3.97, "band_gap_eV": 0.42, "gap_is_direct": false, "least_direct_gap_eV": 0.65, "density_g_per_cm3": 5.24, "volume_Å3_per_atom": 29.72, "magnetic_order": "antiferromagnetic", "kind_of_order_is_decided_in_this_method": true, "net_moment_μB_per_formula_unit": 0.0, "formation_energy_with_spin_orbit_eV_per_atom": -1.336, "band_gap_with_spin_orbit_eV": 0.41, "dimensions_of_bonding": 3, "is_polar": false, "nearest_neighbours_Å": {"Np–Se": 2.8, "Sn–Se": 2.98, "K–Se": 3.23}, "neighbours": {"K1": "6 Se (2 at 3.23 and 4 at 3.25 Å) [KSe₆ octahedron, angles 79 to 101°]", "K2": "6 Se (4 at 3.34 and 2 at 3.39 Å) [KSe₆ octahedron, angles 79 to 101°]", "Np": "6 Se (2 at 2.80 and 4 at 2.89 Å) [NpSe₆ octahedron, angles 85 to 95°]", "Sn": "6 Se (2 at 2.98 and 4 at 2.99 Å) [SnSe₆ octahedron, angles 82 to 98°]", "Se1": "2 Np at 2.89 Å, 1 Sn at 2.98 Å and 3 K (1 at 3.23 and 2 at 3.34 Å)", "Se2": "1 Np at 2.80 Å, 2 Sn at 2.99 Å and 3 K (2 at 3.25 and 1 at 3.39 Å)"}, "lowest_mixture_of_other_formulas": [{"formula": "KNpSe2", "space_group": "R-3m", "share_of_atoms": 0.5, "formation_energy_eV_per_atom": -1.807, "structure_is_from": "Alexandria"}, {"formula": "K2SnSe3", "space_group": "Cmce", "share_of_atoms": 0.375, "formation_energy_eV_per_atom": -1.053, "structure_is_by_analogy": true}, {"formula": "SnSe", "space_group": "Pnma", "share_of_atoms": 0.125, "formation_energy_eV_per_atom": -0.478, "structure_is_from": "the Materials Project"}], "energy_above_that_mixture_meV_per_atom": 13}, "structure": {"cell": {"a": 7.511, "b": 4.262, "c": 7.798, "beta": 107.71}, "sites": [["K", "1a", 0, 0, 0], ["K", "1e", 0.5, 0.5, 0], ["Np", "1f", 0, 0.5, 0.5], ["Sn", "1g", 0.5, 0, 0.5], ["Se", "2m", 0.2249, 0, 0.7065], ["Se", "2n", 0.2458, 0.5, 0.2926]], "relaxed_in": "r²SCAN+rVV10", "before_relaxation": {"source": "a calculated one from the Alexandria database", "space_group": "P2/m", "cell": {"a": 7.571, "b": 4.302, "c": 7.928, "beta": 107.72}, "sites": [["K", "1a", 0, 0, 0], ["K", "1e", 0.5, 0.5, 0], ["Np", "1f", 0, 0.5, 0.5], ["Sn", "1g", 0.5, 0, 0.5], ["Se", "2m", 0.2217, 0, 0.7024], ["Se", "2n", 0.2454, 0.5, 0.2953]]}}, "notes_on_the_results": {"notes": ["Through its 6 Se, Np shares edges with 2 Np and 4 Sn. Through its 6 Se, Sn shares edges with 4 Np and 2 Sn. That count leaves out K.", "Its gap is called direct or indirect in the zone of the magnetic cell, which is twice as large as the crystal's primitive cell and folds its bands. r²SCAN puts the filled 5f levels of neptunium too high and the empty ones too low, so the real gap may be much wider than r²SCAN's.", "Spin–orbit coupling changes the gap by at most a third, and on average narrows the direct gaps by under a third of the least one, so the bands are taken not to be inverted by it."]}, "run_times": {"relaxation_and_ground_state": ["The learned potential PET-OMat, first guess at the structure, which DFT may not use (8 atoms): 8 s on 4 vCPUs (AMD EPYC).", "r²SCAN+rVV10 single point, 6 runs (8 atoms, spin-polarised): from 41 s (60 k-points, light settings) to 2.6 min (36 k-points) on 4 vCPUs, summing to 9.3 min.", "r²SCAN+rVV10 single point, 11 runs (spin-polarised): from 30 s (16 atoms, 30 k-points, light settings) to 84 s (16 atoms, 80 k-points) on 16 vCPUs, summing to 8.5 min.", "r²SCAN+rVV10 relaxation (8 atoms, 80 k-points, spin-polarised, 6 steps): 84 s on 16 vCPUs (AMD EPYC).", "r²SCAN+rVV10 single point with band energies, 3 runs (16 atoms, spin-polarised): from 66 s (30 k-points, bands at 13 k-points) to 3.0 min (80 k-points, bands at 96 k-points) on 16 vCPUs (Intel Xeon), summing to 7.0 min.", "r²SCAN+rVV10+SOC single point with band energies, 2 runs (16 atoms, 30 k-points): 4.6 min (bands at 13 k-points) and 24 min (with a search for the band edges over many further k-points) on 16 vCPUs (AMD EPYC).", "Together these used 13 vCPU-hours."]}}